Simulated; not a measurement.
{"material": "amorphous Ta₀.₉Sc₀.₁O₂.₄ on monolayer WS₂", "family": "amorphous insulators on monolayer channels", "design": {"channel": "WS2", "host": "Ta", "guest": "Sc", "share": 0.1, "nitrogen": 0}, "what": "one periodic stack of amorphous Ta₀.₉Sc₀.₁O₂.₄ and monolayer WS₂, with two interfaces", "formula": "Sc3Ta29W12H8O81S24", "method": "A stack is periodic, with one perfect trigonal prismatic sheet of 12 formula units between the two faces of a film of the insulator. The film was melted and quenched alone by the learned potential PET-MAD, with every mass set to 25 u, and four hydrogens on each face, which extra anions balance (two H₂O in an oxide). Restraints kept it within 21 Å, the anions apart, and each hydrogen on an anion near its face. That potential, with D3's dispersion, laid the sheet on the film and set the stack's height. Then r²SCAN+rVV10 relaxed its atoms for up to about eight steps at Γ, and r²SCAN at one other k-point lined up the sheet and the film's middle by the potentials at their atoms. The insulator's edges are medians over 6 cells of the glass alone, which PET-MAD quenched and r²SCAN relaxed. They are from PBE0 with 1/ε∞ of exact exchange, in one snapshot of PET-MAD's zero-point and 300 K vibrations. The sheet is cut from the 2H crystal, as r²SCAN+rVV10 relaxes that. Its edges are the free sheet's in HSE06, each moved as spin–orbit coupling moves r²SCAN's. The code is our DFT code, but for the crystal, the spin–orbit shifts and the glass's ε∞, which are VASP's.", "check_against_measurements": {"summary": "This method failed its check, against 20 barriers for holes by photoemission on MoS₂ and WS₂ of one or more layers. A change of insulator was 1.31 eV off (root mean square), where 0.5 was allowed and predicting no change gives 1.28. The values were 1.0 eV off, and the worst, one each of TiO₂ and ZnO, 2.5 eV. Three changes of channel on silica were 0.95 eV off, against 0.57. Six conduction edges by internal photoemission were from 0.4 eV too low to 1.4 eV too high. These figures are from before hydrogen was tethered to the anions in the melt. The channel's gap, which the barrier for electrons subtracts, is unchecked, as are the density, the permittivity and the bonds.", "properties": {}}, "caveats": ["The barriers rest on the dipoles of the film's faces, which the potential and the assumed amount of hydrogen set, and the standard errors leave that out. The potential feels no long-range field, and nothing keeps a film unpolarised. So a stack's barriers are for the film's middle, between faces whose own can differ by 2 eV. An insulator that is grown on a sheet may meet it quite differently, and its screening of the sheet's gap isn't included.", "A stack has a gap if r²SCAN gives it over 0.3 eV at its one k-point. The others are averaged in, and the mean is unsound if they are the majority.", "By our own rule, a cell is partly crystallised if its cations' strongest Bragg peak is over half a perfect crystal's. Glassy ones have 0.15 to 0.4 of it, and some lie between.", "The hybrid's gaps of these glasses can miss those of real films by about 2 eV either way. Silica's is 9.9 eV against a measured 8.9 (Afanas'ev and Stesmans, 2000).", "The quick quench leaves defects in some films, such as molecules of water, or silicon with under four anions."], "this_stack": {"electron_barrier_ev": 0.829, "hole_barrier_ev": 2.653, "r2scan_gap_at_one_k_point_ev": 2.412}, "mean_of_all_stacks": {"electron_barrier_ev": 0.782, "hole_barrier_ev": 2.702, "percent_with_a_gap": 100.0}, "partly_crystallised": false, "strongest_bragg_peak_of_the_cations": 0.273, "closest_pair_across_without_hydrogen": {"atoms": "S–O", "angstrom": 3.05}, "hydrogens_on_no_anion": 0, "oxygens_with_two_or_more_hydrogens": 2, "quench_ps": 13.8, "structure_from_learned_potential": {"lattice_angstrom": [[10.97, 0.0, 0.0], [-5.485, 9.5, 0.0], [0.0, 0.0, 25.013]], "sites_fractional": [["W", 0.1674, 0.6525, 0.0572], ["S", 0.8356, 0.3201, 0.9949], ["S", 0.8341, 0.3192, 0.1199], ["W", 0.3344, 0.9866, 0.0572], ["S", 0.001, 0.6529, 0.9951], ["S", 0.0018, 0.653, 0.12], ["W", 0.1677, 0.1527, 0.0581], ["S", 0.8348, 0.8196, 0.9951], ["S", 0.8334, 0.8195, 0.12], ["W", 0.3344, 0.4855, 0.0572], ["S", 0.0015, 0.1525, 0.9959], ["S", 0.0005, 0.1528, 0.1206], ["W", 0.5017, 0.82, 0.0565], ["S", 0.1667, 0.4847, 0.9953], ["S", 0.1682, 0.4869, 0.1197], ["W", 0.5006, 0.319, 0.0578], ["S", 0.167, 0.9863, 0.9951], ["S", 0.1681, 0.986, 0.1203], ["W", 0.6682, 0.6526, 0.0573], ["S", 0.3338, 0.3185, 0.9952], ["S", 0.3347, 0.3204, 0.1202], ["W", 0.835, 0.9863, 0.0575], ["S", 0.5012, 0.6522, 0.9946], ["S", 0.5013, 0.6531, 0.1188], ["W", 0.6676, 0.1534, 0.0569], ["S", 0.3339, 0.8192, 0.9946], ["S", 0.3347, 0.8196, 0.1188], ["W", 0.8347, 0.4861, 0.0578], ["S", 0.5005, 0.1532, 0.9948], ["S", 0.5012, 0.1523, 0.1198], ["W", 0.0011, 0.8196, 0.0578], ["S", 0.668, 0.485, 0.9956], ["S", 0.6676, 0.4868, 0.1201], ["W", 0.0008, 0.3189, 0.0578], ["S", 0.669, 0.9868, 0.9945], ["S", 0.6686, 0.9876, 0.1186], ["O", 0.2735, 0.4618, 0.4698], ["Ta", 0.5706, 0.1307, 0.6509], ["Ta", 0.8042, 0.3599, 0.5422], ["Ta", 0.6464, 0.465, 0.7198], ["Ta", 0.2991, 0.8167, 0.716], ["Ta", 0.0937, 0.1332, 0.3185], ["O", 0.7427, 0.0093, 0.5058], ["O", 0.8674, 0.0148, 0.6467], ["O", 0.6499, 0.0319, 0.295], ["Ta", 0.7621, 0.1351, 0.3541], ["O", 0.2701, 0.1979, 0.5373], ["O", 0.6388, 0.584, 0.8841], ["O", 0.9511, 0.8632, 0.7009], ["Ta", 0.0218, 0.1909, 0.6503], ["O", 0.8448, 0.5025, 0.7078], ["O", 0.132, 0.6826, 0.6733], ["O", 0.4768, 0.4857, 0.3256], ["O", 0.5348, 0.9828, 0.5922], ["O", 0.6522, 0.2283, 0.3663], ["Ta", 0.5055, 0.8338, 0.2885], ["Ta", 0.7821, 0.8022, 0.6522], ["O", 0.3963, 0.1234, 0.4334], ["Sc", 0.4537, 0.2691, 0.3735], ["O", 0.1756, 0.8632, 0.7568], ["O", 0.563, 0.6696, 0.4266], ["O", 0.693, 0.3693, 0.7946], ["O", 0.4224, 0.8559, 0.3542], ["Ta", 0.4299, 0.1849, 0.5068], ["O", 0.8393, 0.4521, 0.2965], ["O", 0.8157, 0.526, 0.5134], ["Ta", 0.9806, 0.5044, 0.6655], ["Ta", 0.8098, 0.4327, 0.3649], ["O", 0.6308, 0.7809, 0.6088], ["O", 0.475, 0.7207, 0.5201], ["O", 0.0184, 0.2224, 0.5747], ["O", 0.7988, 0.0856, 0.7913], ["O", 0.3785, 0.9867, 0.6753], ["Ta", 0.9352, 0.1221, 0.5097], ["Ta", 0.092, 0.977, 0.7482], ["O", 0.4025, 0.4635, 0.5705], ["O", 0.9247, 0.3246, 0.5013], ["O", 0.9071, 0.3298, 0.3908], ["O", 0.181, 0.4718, 0.3722], ["Ta", 0.3421, 0.293, 0.6094], ["O", 0.3773, 0.0887, 0.3345], ["O", 0.6321, 0.8062, 0.8152], ["O", 0.1641, 0.8663, 0.4369], ["O", 0.2092, 0.3374, 0.7943], ["O", 0.0017, 0.1961, 0.8814], ["O", 0.1636, 0.1152, 0.6282], ["O", 0.1019, 0.0431, 0.2549], ["Ta", 0.094, 0.4171, 0.4405], ["O", 0.4687, 0.2228, 0.5959], ["Ta", 0.2957, 0.31, 0.7313], ["O", 0.4545, 0.3707, 0.6759], ["O", 0.7334, 0.2495, 0.6052], ["O", 0.2309, 0.6309, 0.7605], ["O", 0.6788, 0.819, 0.714], ["O", 0.3105, 0.9915, 0.5292], ["O", 0.1753, 0.3205, 0.2697], ["O", 0.7048, 0.9961, 0.4021], ["O", 0.0058, 0.3679, 0.8007], ["Ta", 0.8539, 0.7139, 0.5193], ["O", 0.883, 0.7745, 0.4481], ["Ta", 0.9942, 0.184, 0.8122], ["Ta", 0.5755, 0.6175, 0.8189], ["O", 0.0227, 0.0083, 0.8102], ["Ta", 0.4668, 0.795, 0.5959], ["O", 0.1614, 0.8253, 0.3408], ["Ta", 0.2224, 0.7784, 0.5013], ["O", 0.6612, 0.6445, 0.5209], ["O", 0.6253, 0.2417, 0.5085], ["O", 0.3949, 0.8742, 0.4545], ["O", 0.4554, 0.8878, 0.7662], ["O", 0.6968, 0.6016, 0.6666], ["O", 0.3456, 0.6317, 0.2844], ["Ta", 0.3249, 0.9404, 0.3841], ["O", 0.9558, 0.6008, 0.396], ["Ta", 0.6447, 0.9361, 0.7559], ["O", 0.0379, 0.2171, 0.4478], ["O", 0.231, 0.3516, 0.663], ["O", 0.5331, 0.8308, 0.214], ["O", 0.6057, 0.2745, 0.6995], ["O", 0.4735, 0.4444, 0.7672], ["Ta", 0.1953, 0.5143, 0.8165], ["Sc", 0.5771, 0.8656, 0.4608], ["O", 0.0619, 0.7787, 0.5318], ["O", 0.6491, 0.4639, 0.383], ["Sc", 0.132, 0.9841, 0.5628], ["O", 0.3415, 0.8859, 0.2558], ["Ta", 0.0003, 0.791, 0.3856], ["O", 0.0417, 0.9825, 0.3642], ["O", 0.1515, 0.5919, 0.8757], ["O", 0.6162, 0.7641, 0.3177], ["O", 0.4753, 0.3754, 0.4763], ["O", 0.6543, 0.0558, 0.6955], ["O", 0.9817, 0.3326, 0.6758], ["O", 0.2879, 0.141, 0.7422], ["O", 0.2782, 0.736, 0.5654], ["O", 0.3863, 0.5662, 0.8378], ["Ta", 0.2885, 0.4585, 0.3162], ["O", 0.8258, 0.7191, 0.3434], ["Ta", 0.6364, 0.6344, 0.3635], ["O", 0.7184, 0.6114, 0.7758], ["O", 0.1281, 0.5938, 0.4705], ["O", 0.9421, 0.5015, 0.5943], ["O", 0.8924, 0.8001, 0.5916], ["O", 0.9328, 0.1489, 0.3245], ["O", 0.069, 0.1519, 0.7243], ["O", 0.261, 0.265, 0.3567], ["O", 0.9844, 0.9839, 0.5168], ["Ta", 0.461, 0.5354, 0.5], ["O", 0.3972, 0.7508, 0.6655], ["H", 0.2518, 0.8254, 0.2739], ["H", 0.3633, 0.9785, 0.2693], ["H", 0.1213, 0.0872, 0.2203], ["H", 0.4679, 0.8328, 0.1886], ["H", 0.7611, 0.4483, 0.8154], ["H", 0.5955, 0.5778, 0.9183], ["H", 0.7389, 0.3164, 0.7851], ["H", 0.1167, 0.5498, 0.9103]]}, "structure_after_r2scan": {"lattice_angstrom": [[10.97, 0.0, 0.0], [-5.485, 9.5, 0.0], [0.0, 0.0, 25.013]], "sites_fractional": [["W", 0.2228, 0.6445, 0.058], ["S", 0.8903, 0.3125, 0.9953], ["S", 0.8895, 0.3115, 0.1212], ["W", 0.3897, 0.9794, 0.058], ["S", 0.0556, 0.645, 0.996], ["S", 0.0565, 0.6453, 0.1209], ["W", 0.2233, 0.1453, 0.0585], ["S", 0.8897, 0.8121, 0.9954], ["S", 0.89, 0.8124, 0.1212], ["W", 0.3887, 0.4779, 0.0584], ["S", 0.0574, 0.1455, 0.9958], ["S", 0.0564, 0.1454, 0.1212], ["W", 0.5573, 0.8136, 0.058], ["S", 0.2226, 0.478, 0.9952], ["S", 0.2228, 0.4787, 0.1212], ["W", 0.5566, 0.3123, 0.0585], ["S", 0.2228, 0.9791, 0.9954], ["S", 0.2232, 0.9786, 0.1212], ["W", 0.724, 0.6453, 0.0585], ["S", 0.3897, 0.3118, 0.9957], ["S", 0.3899, 0.3123, 0.1213], ["W", 0.89, 0.9789, 0.0581], ["S", 0.5562, 0.6455, 0.9965], ["S", 0.5564, 0.6454, 0.1207], ["W", 0.7236, 0.1457, 0.0579], ["S", 0.3896, 0.8123, 0.9953], ["S", 0.3887, 0.8121, 0.12], ["W", 0.8891, 0.4779, 0.0586], ["S", 0.5565, 0.146, 0.9954], ["S", 0.5568, 0.1452, 0.121], ["W", 0.0564, 0.8126, 0.0583], ["S", 0.7231, 0.4783, 0.9957], ["S", 0.7232, 0.4786, 0.1214], ["W", 0.0564, 0.312, 0.0583], ["S", 0.724, 0.9794, 0.9949], ["S", 0.7242, 0.98, 0.1207], ["O", 0.2501, 0.4623, 0.4752], ["Ta", 0.5477, 0.1287, 0.6504], ["Ta", 0.7812, 0.3675, 0.5412], ["Ta", 0.6198, 0.4641, 0.7178], ["Ta", 0.2755, 0.8106, 0.7144], ["Ta", 0.098, 0.1493, 0.3222], ["O", 0.7064, 0.0046, 0.5082], ["O", 0.8374, 0.0108, 0.6473], ["O", 0.6609, 0.0429, 0.2966], ["Ta", 0.7646, 0.1415, 0.3576], ["O", 0.2414, 0.2002, 0.5357], ["O", 0.6195, 0.5764, 0.883], ["O", 0.929, 0.8613, 0.6974], ["Ta", 0.9943, 0.1845, 0.6488], ["O", 0.8179, 0.4973, 0.7095], ["O", 0.1058, 0.6756, 0.6729], ["O", 0.4766, 0.5021, 0.3411], ["O", 0.5086, 0.983, 0.591], ["O", 0.6527, 0.2277, 0.3732], ["Ta", 0.5189, 0.8447, 0.2944], ["Ta", 0.7605, 0.7995, 0.6484], ["O", 0.3823, 0.1214, 0.4371], ["Sc", 0.4383, 0.2945, 0.3859], ["O", 0.1526, 0.8599, 0.7547], ["O", 0.5404, 0.6698, 0.4319], ["O", 0.65, 0.355, 0.7934], ["O", 0.4354, 0.8882, 0.3581], ["Ta", 0.4021, 0.1853, 0.5089], ["O", 0.8164, 0.4294, 0.2941], ["O", 0.8048, 0.5337, 0.5056], ["Ta", 0.9499, 0.5009, 0.6644], ["Ta", 0.8003, 0.4324, 0.3631], ["O", 0.6076, 0.7814, 0.6073], ["O", 0.4552, 0.722, 0.5194], ["O", 0.9896, 0.2013, 0.5714], ["O", 0.7793, 0.0812, 0.7882], ["O", 0.355, 0.9822, 0.6752], ["Ta", 0.8997, 0.1131, 0.5063], ["Ta", 0.0711, 0.9751, 0.745], ["O", 0.3861, 0.4633, 0.5698], ["O", 0.8973, 0.3197, 0.5036], ["O", 0.9055, 0.3399, 0.3917], ["O", 0.1775, 0.492, 0.3783], ["Ta", 0.3148, 0.2918, 0.6085], ["O", 0.366, 0.1144, 0.3401], ["O", 0.6112, 0.8025, 0.8149], ["O", 0.1433, 0.8663, 0.431], ["O", 0.1827, 0.3297, 0.7943], ["O", 0.9571, 0.1649, 0.8842], ["O", 0.1362, 0.1105, 0.6266], ["O", 0.1173, 0.0732, 0.2563], ["Ta", 0.0746, 0.4204, 0.4426], ["O", 0.4375, 0.2161, 0.595], ["Ta", 0.2698, 0.3089, 0.7299], ["O", 0.4287, 0.3684, 0.6744], ["O", 0.7086, 0.2527, 0.6045], ["O", 0.2063, 0.6197, 0.7579], ["O", 0.6538, 0.8122, 0.7119], ["O", 0.277, 0.9903, 0.5287], ["O", 0.1919, 0.3425, 0.2766], ["O", 0.7143, 0.0038, 0.4065], ["O", 0.9855, 0.3648, 0.8105], ["Ta", 0.8306, 0.7187, 0.5101], ["O", 0.8227, 0.746, 0.433], ["Ta", 0.9685, 0.1771, 0.8154], ["Ta", 0.5557, 0.6137, 0.8188], ["O", 0.0046, 0.0073, 0.8073], ["Ta", 0.4437, 0.7956, 0.5938], ["O", 0.1646, 0.8404, 0.333], ["Ta", 0.1985, 0.7813, 0.4997], ["O", 0.6411, 0.636, 0.5233], ["O", 0.6001, 0.2544, 0.51], ["O", 0.3704, 0.8739, 0.4554], ["O", 0.4317, 0.8781, 0.7643], ["O", 0.6753, 0.5991, 0.6634], ["O", 0.3523, 0.6523, 0.2941], ["Ta", 0.3196, 0.9582, 0.3832], ["O", 0.9579, 0.6055, 0.3882], ["Ta", 0.6223, 0.9284, 0.7546], ["O", 0.0146, 0.2187, 0.4482], ["O", 0.2057, 0.3491, 0.6608], ["O", 0.5564, 0.8217, 0.2229], ["O", 0.5795, 0.2729, 0.6981], ["O", 0.4495, 0.448, 0.7639], ["Ta", 0.178, 0.5142, 0.8171], ["Sc", 0.5529, 0.8657, 0.4569], ["O", 0.0332, 0.782, 0.5258], ["O", 0.65, 0.4697, 0.3875], ["Sc", 0.0947, 0.9834, 0.5584], ["O", 0.3688, 0.9079, 0.2547], ["Ta", 0.9987, 0.7919, 0.373], ["O", 0.0321, 0.9856, 0.3629], ["O", 0.1537, 0.6136, 0.8728], ["O", 0.6242, 0.7798, 0.3314], ["O", 0.4454, 0.372, 0.4699], ["O", 0.6295, 0.0539, 0.6953], ["O", 0.9574, 0.3312, 0.6711], ["O", 0.2658, 0.1417, 0.7402], ["O", 0.2548, 0.738, 0.5631], ["O", 0.3667, 0.5602, 0.8377], ["Ta", 0.293, 0.4776, 0.3258], ["O", 0.8237, 0.7125, 0.3326], ["Ta", 0.6567, 0.6525, 0.3745], ["O", 0.6958, 0.6073, 0.7742], ["O", 0.0997, 0.5927, 0.4728], ["O", 0.9038, 0.5112, 0.5949], ["O", 0.8691, 0.806, 0.5862], ["O", 0.9396, 0.1672, 0.3267], ["O", 0.046, 0.1502, 0.7213], ["O", 0.2475, 0.2806, 0.368], ["O", 0.9439, 0.9667, 0.5057], ["Ta", 0.4409, 0.5398, 0.4987], ["O", 0.3712, 0.7449, 0.6629], ["H", 0.2768, 0.8636, 0.2726], ["H", 0.4026, 0.0077, 0.259], ["H", 0.1416, 0.134, 0.2253], ["H", 0.4948, 0.8017, 0.1926], ["H", 0.7257, 0.4236, 0.8155], ["H", 0.5898, 0.5958, 0.9171], ["H", 0.6799, 0.2903, 0.781], ["H", 0.0914, 0.6067, 0.9014]]}, "definitions": "The barrier for holes is the channel's valence edge less the insulator's, and that for electrons is the insulator's conduction edge less the channel's. By our own rule, the glass's valence edge passes over one filled level for every 20 anions, which in oxides usually puts it 0.2 to 0.7 eV under the highest, and with nitrogen can put it further. Its conduction edge passes over up to as many empty levels that are spread over fewer than ten atoms.", "run_times": ["r²SCAN and HSE06 on the channel in our DFT code, 2 runs (3 to 12 atoms): 22 to 28 s each on 16 vCPUs (AMD EPYC, Intel Xeon).", "melt, quench and vibrations of the glass with PET-MAD, 6 runs (102 atoms): 1,667 to 2,326 s each on 4 vCPUs (AMD EPYC).", "r²SCAN relaxation of the glass in our DFT code, 6 runs (102 atoms): 134 to 610 s each on 16 vCPUs (AMD EPYC, Intel Xeon).", "levels of the glass in our DFT code, once with HSE06 and twice with dielectric-dependent PBE0, 6 runs (102 atoms): 219 to 523 s each on 16 vCPUs (AMD EPYC, Intel Xeon).", "melt and quench of the film with PET-MAD, 16 runs (121 atoms): 1,872 to 2,459 s each on 4 vCPUs (AMD EPYC).", "relaxation of the sheet on the film with PET-MAD and D3, 16 runs (157 atoms): 323 to 616 s each on 4 vCPUs (AMD EPYC).", "r²SCAN+rVV10 relaxation of the stack in our DFT code, 16 runs (157 atoms): 62 to 310 s each on 16 vCPUs (AMD EPYC, Intel Xeon)."]}